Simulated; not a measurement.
{"formula": "Sr3W2O9", "space_group": "C2/c", "property": "point defect", "of": {"defect": "Cl on O's site", "site": ["O", "8f", 0.158, 0.0075, 0.4061]}, "method": {"name": "HSE06 supercell at one k-point, with the atoms held where r²SCAN left them after a search in PBEsol, and corrected for its size", "program": "VASP 6.6.1, with our DFT code for the band gap and the permittivities, and pydefect 0.10.1 for the correction", "known_error": "Twenty donors' levels were 0.13 eV from measured ones on average, but the eight deeper than 0.1 eV were 0.3 off and the worst 1.2."}, "notes": ["Only the nearest neighbours are listed, so longer bonds may be left out.", "In such a compound of W, HSE06's gap may be too wide as well as too narrow, and the levels' depths err with it.", "The remaining notes are on the crystal's structure and ground state.", "The measured crystal that matches it was made under high pressure, and may be only metastable at normal pressure.", "In a wide-gap oxide of Ti, V, Nb, Ta, Mo or W, the gap in r²SCAN is typically 0 to 15% below the measured edge of absorption, by our tests."], "caution": "Some of these results are doubtful; see the notes after them.", "values": {"host_band_gap_eV": 4.3, "stable_charges": [1, 0], "further_charges_may_be_stable": true, "transition_levels": [{"charges": "+1/0", "above_valence_band_eV": 3.62, "below_conduction_band_eV": 0.67}]}, "structure": {"cell": {"a": 9.666, "b": 5.585, "c": 13.778, "beta": 103.15}, "sites": [["Sr", "4e", 0, 0.2405, 0.25], ["Sr", "8f", 0.1036, 0.2517, 0.5629], ["W", "8f", 0.1988, 0.259, 0.844], ["O", "4e", 0, 0.7472, 0.25], ["O", "8f", 0.1163, 0.2061, 0.0906], ["O", "8f", 0.1202, 0.4829, 0.9124], ["O", "8f", 0.158, 0.0075, 0.4061], ["O", "8f", 0.2441, 0.4295, 0.2614]], "relaxed_in": "r²SCAN", "starting_structure": "a measured one from the Crystallography Open Database"}, "ground_state": {"method": "r²SCAN", "program": "our DFT code", "energy_above_hull_meV_per_atom": 17, "magnetic_order": "none"}, "notes_on_the_results": {"notes": ["Charges from +1 to −1 were calculated, in a supercell of 84 atoms whose images lie 9.7 Å apart. There, at one mean-value k-point, away from Γ, VASP relaxed nine defect structures with PBEsol, and then, with r²SCAN, the best at each charge that the defect held. A relaxation stops, often at its first step in the second functional, once it is predicted to gain under 4 meV more in the first or 8 meV in the second, and that gain is counted. One that runs out of steps may have up to 50 meV left. The size correction (after Kumagai and Oba) uses a static permittivity of 20 to 72 by axis. Of three sites it is on the one that is lowest at a charge of +1, by 0.04 and 0.67 eV in PBEsol. Its other charges were started only there, and on another site its levels may differ. Of the five sites that O has, only three were calculated.", "VASP then ran HSE06 on three of the defect's structures and on the perfect cell, with the atoms held. Those are the states that were stable in r²SCAN or might become so, and the hybrid hasn't tested any other charge. The valence-band top is the perfect cell's highest level, moved by r²SCAN's step from its k-point to the true top, and the gap of 4.3 eV is HSE06's by our DFT code. These values leave out spin–orbit coupling, which narrows the ground state's gap by 0.07 eV.", "As the Fermi level rises through the gap, the defect's charge goes from +1 to 0. (+1/0) lies 3.62 eV above the valence-band top and 0.67 eV below the conduction-band bottom. No negative state was found to be stable in the gap (but no starting structure put a second electron into the first one's distortion).", "Counting from the valence-band top, the study from r²SCAN's energies, in the same gap, has (+1/0) at 3.47 eV. That study's energy at a charge of 0 isn't plain r²SCAN's, whose self-interaction tends to spread a carrier. The trapped electron's energy is taken from its orbital, as calculated in the same structure without that carrier.", "At a charge of +1, it has 1 W at 2.43 Å, 7 O at 2.76 to 2.95 Å and 4 Sr at 2.80 to 3.03 Å, where O had 1 W at 1.80 Å, 4 Sr at 2.62 to 3.03 Å and 7 O at 2.72 to 2.92 Å. At a charge of 0, with one unpaired electron and 74% of the atoms' spin on one W, it has 1 W at 2.38 Å, 3 O at 2.76 to 2.90 Å and 4 Sr at 2.79 to 3.01 Å, where O had 1 W at 1.80 Å, 4 Sr at 2.62 to 3.03 Å and 3 O at 2.87 to 2.92 Å, and lies 0.3 Å off the site.", "With self-interaction taken out, the study in r²SCAN traps an electron 0.83 eV from the conduction-band bottom, at a charge of 0. Methods can differ by half an eV or more on such a carrier, even on one structure.", "At a charge of −1 the extra electrons spread widely from each of the search's usual starting structures that settled in PBEsol, whose conduction band lies too low. So three distorted starting structures were relaxed again at a k-point where that band lies 0.10 eV higher. None gave a settled structure with those electrons localised in the gap. A DX centre isn't ruled out."]}, "run_times": {"this_property": ["Our DFT code, r²SCAN single point (28 atoms, 30 k-points): 15 s on 4 vCPUs (Intel Xeon 6975P-C).", "Our DFT code, HSE06 single point with band energies (28 atoms, 15 k-points, bands at 5 k-points): 2.0 min on 16 vCPUs (AMD EPYC).", "Our DFT code, r²SCAN single point with band energies (28 atoms, 54 k-points, bands at 4 k-points): 16 s on 4 vCPUs (AMD EPYC 9R45).", "Our DFT code, r²SCAN DFPT Γ-point phonons, permittivity and Born charges with their ground state (28 atoms, 30 k-points, further k-points of its own for the field's response): 6 s on one H100 GPU.", "Our DFT code, r²SCAN DFPT Γ-point phonons with their ground state (28 atoms, 120 k-points): 3.7 min on 16 vCPUs (Intel Xeon).", "pydefect, finite-size charge corrections, 12 runs: 3 to 5 s each on 4 vCPUs (AMD EPYC), summing to 41 s.", "Its runs, timed or not, include those on the perfect crystal, and the semilocal search for the defect's structures."]}}